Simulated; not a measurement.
{"formula": "BaLa5In6", "space_group": "P2/m", "property": "Bader charges", "method": {"name": "r²SCAN, with Bader's analysis of the density", "program": "our DFT code", "known_error": "In our tests on over 100 crystals, our DFT code's and VASP's mean charges of an element differed by 0.01 e in the median, and by about 0.3 e at most, in perchlorates, where our DFT code's match a calculation with all the electrons."}, "notes": ["Sites are numbered by element in the order of the structure's list, and are given only where an element's atoms differ by 0.05 e or more.", "A Bader charge is not an oxidation state: in a salt it's usually smaller, and in an alloy it also counts how the atoms share the space.", "Our own script averages the atoms' charges, and gives any maximum of the density on a bond between two like atoms of a non-metal or metalloid to those atoms.", "Electrons between the atoms, as in an electride, count as an atom's unless the density has a maximum there."], "values": {"mean_charges_e": {"Ba": 1.04, "La": 1.18, "In": -1.16}, "charges_of_unlike_sites_e": {"In1": -1.22, "In2": -1.13}, "mean_basin_volumes_Å3": {"Ba": 28.4, "La": 26.9, "In": 36.4}}, "structure": {"cell": {"a": 5.795, "b": 7.774, "c": 8.903, "beta": 108.26}, "sites": [["Ba", "1a", 0, 0, 0], ["La", "1b", 0, 0.5, 0], ["La", "2m", 0.3922, 0, 0.6721], ["La", "2n", 0.3953, 0.5, 0.6685], ["In", "2j", 0.5, 0.2661, 0], ["In", "4o", 0.1013, 0.2554, 0.351]], "relaxed_in": "r²SCAN", "starting_structure": "a calculated one from the Alexandria database"}, "ground_state": {"method": "r²SCAN", "program": "our DFT code", "energy_above_hull_meV_per_atom": 44, "magnetic_order": "none"}, "run_times": {"this_property": ["Our DFT code, r²SCAN single point with Bader charges (12 atoms, 240 k-points): 28 s on 16 vCPUs (AMD EPYC)."]}}